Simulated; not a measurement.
{"formula": "Mg6ZnIn2", "space_group": "P-62m", "property": "phonon-limited electrical resistivity", "method": {"name": "An attempt at harmonic phonons and their coupling to the electrons by linear response in r²SCAN, without spin–orbit coupling", "program": "dft", "known_error": "In our tests, several metals that have been made had an imaginary phonon in PBEsol, and of the 48 that didn't, three had one in r²SCAN."}, "structure": {"cell": {"a": 8.07, "c": 3.419}, "sites": [["Mg", "3f", 0.3675, 0, 0], ["Mg", "3g", 0.7333, 0, 0.5], ["Zn", "1a", 0, 0, 0], ["In", "2d", "1/3", "2/3", 0.5]], "relaxed_in": "r²SCAN", "starting_structure": "a calculated one from the Alexandria database"}, "values": {"resistivity_300K_microohm_cm": null}, "ground_state": {"method": "r²SCAN", "program": "dft", "energy_above_hull_meV_per_atom": 7, "magnetic_order": "none"}, "notes_on_the_results": {"notes": ["No value is given. In r²SCAN it has an imaginary harmonic phonon, of 3.5i meV at q = (0.5, 0, 0.5) in the reciprocal axes of the cell that is given. The crystal may distort, or be held by its atoms' own motion, or the functional may be wrong. A mode this small can also come from too few k-points. In that phonon, Mg has 49% of the atoms' mean square displacement and Zn 45%. That displacement is 53% in the plane of a and b and 47% along c. Of the mean square motion between Mg and its nearest neighbours (Mg, In and Zn), 4% is along the bonds and the rest across them."]}, "run_times": {"this_property": ["r²SCAN single point, 2 runs (9 atoms): 6 s (63 k-points) and 19 s (540 k-points) on 4 vCPUs (Intel Xeon).", "r²SCAN relaxation (9 atoms, 275 k-points, 4 steps): 20 s on 4 vCPUs (Intel Xeon).", "r²SCAN DFPT electron–phonon coupling with its ground state, Boltzmann resistivity and Eliashberg equations, stopped early after an imaginary phonon (9 atoms, 128 k-points, 16-point q-mesh): 91 s on 60 vCPUs (Intel Xeon).", "Together these used 94 vCPU-minutes."]}}